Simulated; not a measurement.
{"formula": "Cs2IF7", "space_group": "C2/c", "property": "band gap", "method": {"name": "HSE06, without phonons or spin–orbit coupling, but for the values that name the coupling", "program": "dft"}, "notes": ["The change that spin–orbit coupling makes to the gap is from HSE06 made self-consistent with it.", "Coordinates of k are in the reciprocal axes of the conventional cell."], "caution": "The crystal's structure or ground state is in some doubt; see the notes after the results.", "values": {"band_gap_eV": 5.0, "gap_type": "indirect, but nearly direct", "valence_top_at": "zone-boundary point k = (1, 0, 0)", "conduction_bottom_at": "Γ", "least_direct_gap_eV": 5.02, "least_direct_gap_at": "Γ", "band_gap_with_spin_orbit_eV": 4.8, "least_direct_gap_with_spin_orbit_eV": 4.83}, "structure": {"cell": {"a": 15.366, "b": 6.996, "c": 9.557, "beta": 131.59}, "sites": [["Cs", "8f", 0.1709, 0.0275, 0.2431], ["I", "4e", 0, 0.5428, 0.25], ["F", "4e", 0, 0.8298, 0.25], ["F", "8f", 0.0742, 0.3806, 1.0115], ["F", "8f", 0.1051, 0.2963, 0.4157], ["F", "8f", 0.154, 0.3948, 0.8229]], "relaxed_in": "r²SCAN", "starting_structure": "a calculated one from the Alexandria database"}, "ground_state": {"method": "r²SCAN", "program": "dft", "energy_above_hull_meV_per_atom": 0, "band_gap_eV": 4.08, "band_gap_with_spin_orbit_eV": 3.9, "magnetic_order": "none"}, "notes_on_the_results": {"notes": ["The remaining notes are on the crystal's structure and ground state.", "The crystal's relaxation moved far from the starting structure."], "on_the_method": {"known_error": "In our tests on ten ionic halides to which it gave 4 to 6 eV, HSE06 was 1.1 to 2.6 eV narrower than the measured band gap."}}, "run_times": {"this_property": ["HSE06 single point with band energies (20 atoms, 16 k-points, bands at 5 k-points): 45 s on 16 vCPUs (Intel Xeon).", "HSE06 single point (20 atoms, 16 k-points): 22 s on 16 vCPUs (Intel Xeon).", "HSE06+SOC single point (20 atoms, 16 k-points): 3.1 min on 16 vCPUs (Intel Xeon).", "Together these used 67 vCPU-minutes."]}}